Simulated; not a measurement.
{"formula": "NbN", "space_group": "Fm-3m", "property": "relaxed structure and ground state", "method": {"name": "r²SCAN+rVV10", "program": "dft", "in_general": "The crystal is relaxed with density functional theory in a plane-wave PAW code, using r²SCAN+rVV10, with spin. That is r²SCAN, a meta-GGA functional, with the nonlocal rVV10 term for dispersion forces. DFT starts from a learned potential's guess (PET-MAD or PET-OMat) where that lies near the starting structure, and from the starting structure too where the guess goes far. A few collinear magnetic orders are tried wherever a moment survives, and the relaxation keeps the starting symmetry unless such an order lowers it. All this is at 0 K, for perfectly ordered crystals, without zero-point energy, spin–orbit coupling or a Hubbard U."}, "structure": {"cell": {"a": 4.403}, "sites": [["Nb", "4a", 0, 0, 0], ["N", "4b", 0.5, 0.5, 0.5]], "relaxed_in": "r²SCAN+rVV10", "starting_structure": "a measured one from the Crystallography Open Database", "before_relaxation": {"space_group": "Fm-3m", "cell": {"a": 4.382}, "sites": [["Nb", "4a", 0, 0, 0], ["N", "4b", 0.5, 0.5, 0.5]]}}, "values": {"volume_Å3_per_atom": 10.67, "density_g_per_cm3": 8.32, "formation_energy_eV_per_atom": -1.188, "cohesive_energy_eV_per_atom": 6.97, "band_gap_eV": 0.0, "magnetic_order": "none"}, "measured": ["Measured at an unlisted temperature: a = 4.382 Å (Yen et al., Journal of Applied Physics 38, 2268, 1967; COD 1539407). The relaxed volume is 1.4% larger."], "notes_on_the_results": {"notes": ["Relaxed NbN: space group Fm-3m, 2 atoms in the primitive cell, 10.67 Å³ per atom, 8.32 g/cm³", "Neighbours: Nb has 6 N at 2.20 Å and 12 Nb at 3.11 Å [NbN₆ octahedron]. N has 6 Nb at 2.20 Å.", "Formation energy: −1.188 eV per atom, from bcc Nb (space group Im-3m) and N₂ molecules.", "Cohesive energy: 6.97 eV per atom, from free atoms. The elements' own are Nb 6.77, N 4.80. The calculated values leave out spin–orbit coupling.", "Magnetism: no moments. No lower state came from starting with parallel spins. The first, coarse run had moments, which died in the relaxation.", "Band gap (r²SCAN+rVV10): none, so it is a metal. The density of states at the Fermi level, averaged over about 0.1 eV, is 0.42 per eV per atom."]}, "run_times": {"this_calculation": ["r²SCAN+rVV10 single point, 4 runs (2 atoms): from 1 s (14×14×14 k-mesh, light settings) to 10 s (432 k-points, spin-polarised) on 4 vCPUs (AMD EPYC), summing to 17 s.", "r²SCAN+rVV10 relaxation, 3 runs (2 atoms): from 6 s (21×21×21 k-mesh, 4 steps) to 22 s (16×16×16 k-mesh, spin-polarised, 5 steps) on 4 vCPUs (AMD EPYC), summing to 49 s.", "r²SCAN+rVV10 single point with band energies (2 atoms, 2,000 k-points, bands at 298 k-points): 3 s on 4 vCPUs (Intel Xeon).", "Together these used 4.6 vCPU-minutes."]}}